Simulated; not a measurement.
{"formula": "Pb2CuPuS5", "space_group": "Cmc2_1", "property": "Bader charges", "method": {"name": "r²SCAN, with Bader's analysis of the density", "program": "our DFT code", "known_error": "In our tests on over 100 crystals, our DFT code's and VASP's mean charges of an element differed by 0.01 e in the median, and by about 0.3 e at most, in perchlorates, where our DFT code's match a calculation with all the electrons."}, "notes": ["Sites are numbered by element in the order of the structure's list, and are given only where an element's atoms differ by 0.05 e or more.", "A Bader charge is not an oxidation state: in a salt it's usually smaller, and in an alloy it also counts how the atoms share the space.", "Our own script averages the atoms' charges, and gives any maximum of the density on a bond between two like atoms of a non-metal or metalloid to those atoms.", "Electrons between the atoms, as in an electride, count as an atom's unless the density has a maximum there.", "The values leave out spin–orbit coupling.", "The remaining notes are on the crystal's structure and ground state.", "A partly filled 5f shell has several states in r²SCAN, and a calculation can end in one that is up to 0.1 eV per atom above the lowest, with another gap and another ranking of the magnetic orders.", "r²SCAN puts the filled 5f levels of plutonium too high and the empty ones too low, which can close a gap.", "r²SCAN can give a metal moments that are too large, or that the real one lacks, and can choose the wrong order."], "caution": "The crystal's structure or ground state is in some doubt; see the notes after the results.", "values": {"mean_charges_e": {"Pb": 1.13, "Cu": 0.61, "Pu": 1.92, "S": -0.96}, "charges_of_unlike_sites_e": {"S1": -0.89, "S2": -1.03, "S3": -0.95, "S4": -1.01, "S5": -0.92}, "mean_basin_volumes_Å3": {"Pb": 24.1, "Cu": 12.8, "Pu": 18.4, "S": 26.5}}, "structure": {"cell": {"a": 3.994, "b": 16.967, "c": 12.495}, "sites": [["Pb", "4a", 0, 0.097, 0], ["Pb", "4a", 0, 0.1195, 0.3367], ["Cu", "4a", 0, 0.4384, 0.2318], ["Pu", "4a", 0, 0.1983, 0.6374], ["S", "4a", 0, 0.0406, 0.646], ["S", "4a", 0, 0.2909, 0.9949], ["S", "4a", 0, 0.3065, 0.2783], ["S", "4a", 0, 0.3546, 0.6599], ["S", "4a", 0, 0.4983, 0.8915]], "relaxed_in": "r²SCAN", "starting_structure": "a calculated one from the Alexandria database"}, "ground_state": {"method": "r²SCAN", "program": "our DFT code", "energy_above_hull_meV_per_atom": 65, "magnetic_order": "antiferromagnetic", "kind_of_order_is_decided_in_this_method": false}, "notes_on_the_results": {"notes": ["The remaining notes are on the crystal's structure and ground state.", "The ground state's moments on plutonium are the spins alone, without the orbital moments that spin–orbit coupling brings. The real moments on plutonium, and their order, may be quite different, or they may vanish.", "The magnetic order is undecided, since the lowest states are too close to rank with confidence."]}, "run_times": {"this_property": ["Our DFT code, r²SCAN single point with Bader charges (18 atoms, 240 k-points, spin-polarised): 6.8 min on 16 vCPUs (Intel Xeon)."]}}